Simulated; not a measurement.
{"formula": "MnAg2Au6", "space_group": "C2/m", "property": "magnetic ground state among collinear orders", "method": {"name": "r²SCAN", "program": "dft", "known_error": "On metals of V to Ni other than oxides and halides in our tests, it told rightly whether a magnet has a net moment or is an antiferromagnet in 82 of 96, made strong magnets' net moments 14% too large on average, and gave moments to 13 of 22 that have no magnetic order. Its competing phases and elements may have used any of our builds. Put on one zero, their energies agreed within 0.13 meV per atom in nine of ten, but about one magnetic run in fifty ended in another state."}, "notes": ["The moments are spins alone, and a site's is that within a sphere whose radius is about 0.4 of its atom's shortest bond.", "The values with spin–orbit coupling rest on a further run, with no atom moved and the spins started along c. All the others leave it out.", "Moments that are too large can reverse the polarisation's sign, as they do in iron.", "In our tests r²SCAN made most magnetic metals' net moments too large, a few by over half. A weak moment can be several times too large, and even a large one may not be real."], "caution": "Some of these results are doubtful; see the notes after them.", "values": {"magnetic_order": "ferromagnetic", "kind_of_order_is_decided_in_this_method": true, "net_moment_μB_per_formula_unit": 4.38, "magnetisation_T": 0.33, "site_moments_μB": {"Mn": 4.32}, "spin_polarisation_at_fermi_level_percent": -4, "with_spin_orbit": {"sizes_of_spin_moments_μB": {"Mn": 4.31}, "net_spin_moment_μB_per_formula_unit": 4.41}, "without_it_on_the_same_k_points": {"sizes_of_spin_moments_μB": {"Mn": 4.32}, "net_spin_moment_μB_per_formula_unit": 4.42}, "list_of_orders": [{"order": "parallel spins", "energy_meV_per_magnetic_atom": 0}, {"order": "spins opposed in none of the Mn–Mn pairs at 4.08 Å, none at 5.04 Å and all at 8.68 Å", "energy_meV_per_magnetic_atom": 3.3}, {"order": "spins opposed in none of the Mn–Mn pairs at 4.08 Å, half at 5.04 Å and none at 8.68 Å", "energy_meV_per_magnetic_atom": 5.2}, {"order": "spins opposed in none of the Mn–Mn pairs at 4.08 Å, all at 5.04 Å and none at 8.68 Å", "energy_meV_per_magnetic_atom": 22}, {"order": "spins opposed in all of the Mn–Mn pairs at 4.08 Å, half at 5.04 Å and half at 8.68 Å", "energy_meV_per_magnetic_atom": 42}]}, "structure": {"cell": {"a": 9.188, "b": 4.074, "c": 8.734, "beta": 108.58}, "sites": [["Mn", "2a", 0, 0, 0], ["Ag", "4i", 0.3338, 0, 0.4461], ["Au", "4i", 0.0024, 0, 0.67], ["Au", "4i", 0.3312, 0, 0.1081], ["Au", "4i", 0.3393, 0, 0.7811]], "relaxed_in": "r²SCAN", "starting_structure": "a calculated one from the Alexandria database"}, "ground_state": {"method": "r²SCAN", "program": "dft", "energy_above_hull_meV_per_atom": 6}, "notes_on_the_results": {"notes": ["By their coarse meshes of k-points, the list's energies can be several meV off.", "The polarisation is averaged over about 0.1 eV, and is negative since it favours the minority spin.", "This is the lowest state found from six collinear starts. The list's distances and energies, per Mn, are from rougher runs with fewer k-points, on the structure relaxed from parallel spins. With the two compared states relaxed and with the full k-points, the best other state (spins opposed in none of the pairs at 4.08 Å, half at 5.04 Å and none at 8.68 Å) lies 7.0 meV per Mn higher. The list leaves out further states, from +39 up."]}}